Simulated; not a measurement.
{"material": "amorphous Nb₀.₅Sc₀.₅O₁.₂₂N₀.₅₂ on GaN", "family": "amorphous insulators on GaN and silicon carbide", "design": {"channel": "GaN", "host": "Sc", "guest": "Nb", "share": 0.5, "nitrogen": 0.3}, "what": "one periodic stack of amorphous Nb₀.₅Sc₀.₅O₁.₂₂N₀.₅₂ and GaN(0001), with two interfaces", "formula": "Ga120Nb21Sc21H18N144O57", "method": "Quenched from the melt with the learned potential PET-MAD, and partly relaxed in r²SCAN with the channel's inner planes held. The barriers use this stack's line-up, HSE06 edges for the channel, and dielectric-dependent PBE0 edges for the vibrating glass. The channel is two mirrored halves, whose backs are capped with hydrogen and face each other across a gap.", "check_against_measurements": {"summary": "Barriers for holes were compared with 18 photoemission values from three groups, mostly of simple oxides on GaN. A change of insulator within one group's values was 0.63 eV off, against 1.03 eV for predicting no change, but among the metal oxides alone it was hardly better than predicting no change. Barriers for electrons failed the same check (1.6 eV off, no better than no change), and oxynitrides, the interface's own dipole and the other properties are unchecked.", "properties": {"barrier for holes": {"bar": "missed, with an error in a change of 0.63 eV, where 0.5 was allowed and predicting no change gives 1.03", "least_change_taken_as_resolved": "0.65 eV"}}, "failed": {"barrier for electrons": "an error in a change of 1.63 eV, against a bar of 0.50 and 1.60 for predicting no change"}}, "caveats": ["The hybrid's gaps of these glasses can miss those of real films by about 2 eV either way. Silica's is 9.9 eV against a measured 8.9 (Afanas'ev and Stesmans, 2000), and MgO's barriers on GaN are 2.3 eV for holes and 0.1 for electrons, against a measured 1.2 and 2.8 (Supardan and colleagues, 2019)."], "caution": "Some of these results are doubtful; see the notes after them.", "quench_ps": 13.8, "barriers_ev": {"electrons": 0.338, "holes": 0.169}, "r2scan_gap_at_one_k_point_ev": 1.703, "largest_force_left_ev_angstrom": 0.132, "structure_from_learned_potential": {"lattice_angstrom": [[9.567, 5.524, 0.0], [-9.567, 5.524, 0.0], [0.0, 0.0, 47.146]], "sites_fractional": [["Ga", 0.001, 0.5019, 0.5936], ["Ga", 0.1656, 0.8339, 0.5935], ["Ga", 0.001, 0.0072, 0.5956], ["Ga", 0.1671, 0.3388, 0.5958], ["Ga", 0.3359, 0.6721, 0.5946], ["Ga", 0.3329, 0.169, 0.5931], ["Ga", 0.498, 0.502, 0.5943], ["Ga", 0.6682, 0.8376, 0.5956], ["Ga", 0.5025, 0.0039, 0.5971], ["Ga", 0.6701, 0.3406, 0.5961], ["Ga", 0.8323, 0.6701, 0.5953], ["Ga", 0.8353, 0.1732, 0.5979], ["N", 0.1679, 0.6685, 0.5806], ["N", 0.3349, 0.0026, 0.5816], ["N", 0.1667, 0.1706, 0.5813], ["N", 0.3331, 0.5037, 0.5815], ["N", 0.5033, 0.8385, 0.5816], ["N", 0.5019, 0.3357, 0.5816], ["N", 0.6647, 0.6696, 0.5817], ["N", 0.8328, 0.0058, 0.5825], ["N", 0.6688, 0.1721, 0.5832], ["N", 0.835, 0.5058, 0.5812], ["N", 0.9991, 0.8383, 0.5821], ["N", 0.0001, 0.3341, 0.5814], ["Ga", 0.167, 0.6666, 0.5396], ["Ga", 0.3343, 0.0002, 0.5401], ["Ga", 0.1662, 0.1671, 0.54], ["Ga", 0.333, 0.5003, 0.5401], ["Ga", 0.5007, 0.8342, 0.5403], ["Ga", 0.501, 0.3338, 0.54], ["Ga", 0.6664, 0.6673, 0.5401], ["Ga", 0.833, 0.0012, 0.5407], ["Ga", 0.6672, 0.1673, 0.5411], ["Ga", 0.8333, 0.5007, 0.54], ["Ga", 0.9996, 0.834, 0.5403], ["Ga", 0.9997, 0.3326, 0.5402], ["N", 0.0, 0.5, 0.5265], ["N", 0.1667, 0.8333, 0.5265], ["N", 0.0, 0.0, 0.5265], ["N", 0.1667, 0.3333, 0.5265], ["N", 0.3333, 0.6667, 0.5265], ["N", 0.3333, 0.1667, 0.5265], ["N", 0.5, 0.5, 0.5265], ["N", 0.6667, 0.8333, 0.5265], ["N", 0.5, 0.0, 0.5265], ["N", 0.6667, 0.3333, 0.5265], ["N", 0.8333, 0.6667, 0.5265], ["N", 0.8333, 0.1667, 0.5265], ["Ga", 0.0, 0.5, 0.4849], ["Ga", 0.1667, 0.8333, 0.4849], ["Ga", 0.0, 0.0, 0.4849], ["Ga", 0.1667, 0.3333, 0.4849], ["Ga", 0.3333, 0.6667, 0.4849], ["Ga", 0.3333, 0.1667, 0.4849], ["Ga", 0.5, 0.5, 0.4849], ["Ga", 0.6667, 0.8333, 0.4849], ["Ga", 0.5, 0.0, 0.4849], ["Ga", 0.6667, 0.3333, 0.4849], ["Ga", 0.8333, 0.6667, 0.4849], ["Ga", 0.8333, 0.1667, 0.4849], ["N", 0.1667, 0.6667, 0.4714], ["N", 0.3333, 1.0, 0.4714], ["N", 0.1667, 0.1667, 0.4714], ["N", 0.3333, 0.5, 0.4714], ["N", 0.5, 0.8333, 0.4714], ["N", 0.5, 0.3333, 0.4714], ["N", 0.6667, 0.6667, 0.4714], ["N", 0.8333, 1.0, 0.4714], ["N", 0.6667, 0.1667, 0.4714], ["N", 0.8333, 0.5, 0.4714], ["N", 0.0, 0.8333, 0.4714], ["N", 1.0, 0.3333, 0.4714], ["Ga", 0.1667, 0.6667, 0.4299], ["Ga", 0.3333, 1.0, 0.4299], ["Ga", 0.1667, 0.1667, 0.4299], ["Ga", 0.3333, 0.5, 0.4299], ["Ga", 0.5, 0.8333, 0.4299], ["Ga", 0.5, 0.3333, 0.4299], ["Ga", 0.6667, 0.6667, 0.4299], ["Ga", 0.8333, 1.0, 0.4299], ["Ga", 0.6667, 0.1667, 0.4299], ["Ga", 0.8333, 0.5, 0.4299], ["Ga", 0.0, 0.8333, 0.4299], ["Ga", 1.0, 0.3333, 0.4299], ["N", 0.0, 0.5, 0.4163], ["N", 0.1667, 0.8333, 0.4163], ["N", 0.0, 0.0, 0.4163], ["N", 0.1667, 0.3333, 0.4163], ["N", 0.3333, 0.6667, 0.4163], ["N", 0.3333, 0.1667, 0.4163], ["N", 0.5, 0.5, 0.4163], ["N", 0.6667, 0.8333, 0.4163], ["N", 0.5, 0.0, 0.4163], ["N", 0.6667, 0.3333, 0.4163], ["N", 0.8333, 0.6667, 0.4163], ["N", 0.8333, 0.1667, 0.4163], ["Ga", 0.0, 0.5, 0.3748], ["Ga", 0.1667, 0.8333, 0.3748], ["Ga", 0.0, 0.0, 0.3748], ["Ga", 0.1667, 0.3333, 0.3748], ["Ga", 0.3333, 0.6667, 0.3748], ["Ga", 0.3333, 0.1667, 0.3748], ["Ga", 0.5, 0.5, 0.3748], ["Ga", 0.6667, 0.8333, 0.3748], ["Ga", 0.5, 0.0, 0.3748], ["Ga", 0.6667, 0.3333, 0.3748], ["Ga", 0.8333, 0.6667, 0.3748], ["Ga", 0.8333, 0.1667, 0.3748], ["N", 0.1667, 0.6667, 0.3612], ["N", 0.3333, 1.0, 0.3612], ["N", 0.1667, 0.1667, 0.3612], ["N", 0.3333, 0.5, 0.3612], ["N", 0.5, 0.8333, 0.3612], ["N", 0.5, 0.3333, 0.3612], ["N", 0.6667, 0.6667, 0.3612], ["N", 0.8333, 1.0, 0.3612], ["N", 0.6667, 0.1667, 0.3612], ["N", 0.8333, 0.5, 0.3612], ["N", 0.0, 0.8333, 0.3612], ["N", 1.0, 0.3333, 0.3612], ["H", 0.3333, 1.0, 0.3396], ["H", 0.1667, 0.1667, 0.3396], ["H", 0.3333, 0.5, 0.3396], ["H", 0.5, 0.8333, 0.3396], ["H", 0.6667, 0.6667, 0.3396], ["H", 0.6667, 0.1667, 0.3396], ["H", 0.8333, 0.5, 0.3396], ["H", 0.0, 0.8333, 0.3396], ["H", 1.0, 0.3333, 0.3396], ["Ga", 0.9959, 0.4984, 0.9995], ["Ga", 0.1727, 0.8344, 0.9973], ["Ga", 0.0025, 0.0019, 0.0033], ["Ga", 0.1673, 0.3311, 0.9991], ["Ga", 0.3322, 0.6636, 0.0017], ["Ga", 0.3315, 0.1673, 0.0026], ["Ga", 0.4971, 0.4973, 0.9999], ["Ga", 0.668, 0.8348, 0.0022], ["Ga", 0.5017, 0.0017, 0.0006], ["Ga", 0.6649, 0.3311, 0.9997], ["Ga", 0.8321, 0.6675, 0.999], ["Ga", 0.8362, 0.1662, 0.0021], ["N", 0.1637, 0.6642, 0.013], ["N", 0.3338, 0.9992, 0.0137], ["N", 0.1651, 0.1682, 0.0153], ["N", 0.3317, 0.4973, 0.014], ["N", 0.4986, 0.8317, 0.0137], ["N", 0.5018, 0.3342, 0.0143], ["N", 0.6654, 0.6652, 0.0131], ["N", 0.8348, 0.9998, 0.0156], ["N", 0.669, 0.168, 0.0141], ["N", 0.832, 0.5011, 0.0123], ["N", 0.0034, 0.8314, 0.0125], ["N", 0.0021, 0.3365, 0.013], ["Ga", 0.1659, 0.6666, 0.0547], ["Ga", 0.3329, 0.9992, 0.0551], ["Ga", 0.1667, 0.1676, 0.056], ["Ga", 0.3331, 0.4991, 0.0552], ["Ga", 0.4997, 0.8332, 0.0554], ["Ga", 0.5008, 0.3339, 0.0553], ["Ga", 0.6665, 0.6659, 0.055], ["Ga", 0.8336, 0.0002, 0.0563], ["Ga", 0.6668, 0.1672, 0.0553], ["Ga", 0.8332, 0.5002, 0.0546], ["Ga", 0.001, 0.8323, 0.0546], ["Ga", 0.0011, 0.3344, 0.0549], ["N", 0.0, 0.5, 0.0687], ["N", 0.1667, 0.8333, 0.0687], ["N", 0.0, 0.0, 0.0687], ["N", 0.1667, 0.3333, 0.0687], ["N", 0.3333, 0.6667, 0.0687], ["N", 0.3333, 0.1667, 0.0687], ["N", 0.5, 0.5, 0.0687], ["N", 0.6667, 0.8333, 0.0687], ["N", 0.5, 0.0, 0.0687], ["N", 0.6667, 0.3333, 0.0687], ["N", 0.8333, 0.6667, 0.0687], ["N", 0.8333, 0.1667, 0.0687], ["Ga", 0.0, 0.5, 0.1102], ["Ga", 0.1667, 0.8333, 0.1102], ["Ga", 0.0, 0.0, 0.1102], ["Ga", 0.1667, 0.3333, 0.1102], ["Ga", 0.3333, 0.6667, 0.1102], ["Ga", 0.3333, 0.1667, 0.1102], ["Ga", 0.5, 0.5, 0.1102], ["Ga", 0.6667, 0.8333, 0.1102], ["Ga", 0.5, 0.0, 0.1102], ["Ga", 0.6667, 0.3333, 0.1102], ["Ga", 0.8333, 0.6667, 0.1102], ["Ga", 0.8333, 0.1667, 0.1102], ["N", 0.1667, 0.6667, 0.1238], ["N", 0.3333, 1.0, 0.1238], ["N", 0.1667, 0.1667, 0.1238], ["N", 0.3333, 0.5, 0.1238], ["N", 0.5, 0.8333, 0.1238], ["N", 0.5, 0.3333, 0.1238], ["N", 0.6667, 0.6667, 0.1238], ["N", 0.8333, 1.0, 0.1238], ["N", 0.6667, 0.1667, 0.1238], ["N", 0.8333, 0.5, 0.1238], ["N", 0.0, 0.8333, 0.1238], ["N", 1.0, 0.3333, 0.1238], ["Ga", 0.1667, 0.6667, 0.1653], ["Ga", 0.3333, 1.0, 0.1653], ["Ga", 0.1667, 0.1667, 0.1653], ["Ga", 0.3333, 0.5, 0.1653], ["Ga", 0.5, 0.8333, 0.1653], ["Ga", 0.5, 0.3333, 0.1653], ["Ga", 0.6667, 0.6667, 0.1653], ["Ga", 0.8333, 1.0, 0.1653], ["Ga", 0.6667, 0.1667, 0.1653], ["Ga", 0.8333, 0.5, 0.1653], ["Ga", 0.0, 0.8333, 0.1653], ["Ga", 1.0, 0.3333, 0.1653], ["N", 0.0, 0.5, 0.1788], ["N", 0.1667, 0.8333, 0.1788], ["N", 0.0, 0.0, 0.1788], ["N", 0.1667, 0.3333, 0.1788], ["N", 0.3333, 0.6667, 0.1788], ["N", 0.3333, 0.1667, 0.1788], ["N", 0.5, 0.5, 0.1788], ["N", 0.6667, 0.8333, 0.1788], ["N", 0.5, 0.0, 0.1788], ["N", 0.6667, 0.3333, 0.1788], ["N", 0.8333, 0.6667, 0.1788], ["N", 0.8333, 0.1667, 0.1788], ["Ga", 0.0, 0.5, 0.2204], ["Ga", 0.1667, 0.8333, 0.2204], ["Ga", 0.0, 0.0, 0.2204], ["Ga", 0.1667, 0.3333, 0.2204], ["Ga", 0.3333, 0.6667, 0.2204], ["Ga", 0.3333, 0.1667, 0.2204], ["Ga", 0.5, 0.5, 0.2204], ["Ga", 0.6667, 0.8333, 0.2204], ["Ga", 0.5, 0.0, 0.2204], ["Ga", 0.6667, 0.3333, 0.2204], ["Ga", 0.8333, 0.6667, 0.2204], ["Ga", 0.8333, 0.1667, 0.2204], ["N", 0.1667, 0.6667, 0.2339], ["N", 0.3333, 1.0, 0.2339], ["N", 0.1667, 0.1667, 0.2339], ["N", 0.3333, 0.5, 0.2339], ["N", 0.5, 0.8333, 0.2339], ["N", 0.5, 0.3333, 0.2339], ["N", 0.6667, 0.6667, 0.2339], ["N", 0.8333, 1.0, 0.2339], ["N", 0.6667, 0.1667, 0.2339], ["N", 0.8333, 0.5, 0.2339], ["N", 0.0, 0.8333, 0.2339], ["N", 1.0, 0.3333, 0.2339], ["H", 0.3333, 1.0, 0.2556], ["H", 0.1667, 0.1667, 0.2556], ["H", 0.3333, 0.5, 0.2556], ["H", 0.5, 0.8333, 0.2556], ["H", 0.6667, 0.6667, 0.2556], ["H", 0.6667, 0.1667, 0.2556], ["H", 0.8333, 0.5, 0.2556], ["H", 0.0, 0.8333, 0.2556], ["H", 1.0, 0.3333, 0.2556], ["O", 0.0124, 0.9146, 0.9133], ["O", 0.9193, 0.5072, 0.8925], ["O", 0.3235, 0.1657, 0.6339], ["Sc", 0.3468, 0.3754, 0.7683], ["Nb", 0.5787, 0.0985, 0.7756], ["Sc", 0.1423, 0.6561, 0.8267], ["N", 0.675, 0.2974, 0.6928], ["N", 0.3349, 0.0882, 0.6944], ["Nb", 0.6844, 0.1346, 0.709], ["O", 0.1632, 0.5294, 0.7278], ["N", 0.7056, 0.2607, 0.8606], ["O", 0.6719, 0.0354, 0.8004], ["Nb", 0.9511, 0.6943, 0.7018], ["Nb", 0.6483, 0.4495, 0.8053], ["N", 0.0086, 0.8626, 0.7899], ["N", 0.5289, 0.1075, 0.7337], ["O", 0.008, 0.5024, 0.6327], ["Sc", 0.6199, 0.6797, 0.7751], ["O", 0.0401, 0.0653, 0.7449], ["N", 0.9846, 0.4448, 0.8282], ["O", 0.3298, 0.3293, 0.916], ["O", 0.0048, 0.0038, 0.9632], ["O", 0.8231, 0.6902, 0.9589], ["N", 0.616, 0.9524, 0.6932], ["Nb", 0.8741, 0.7729, 0.8362], ["O", 0.4096, 0.9929, 0.7877], ["O", 0.997, 0.6937, 0.8412], ["Nb", 0.335, 0.4853, 0.932], ["Nb", 0.5155, 0.8442, 0.6567], ["Nb", 0.977, 0.4452, 0.7238], ["O", 0.4852, 0.4732, 0.6338], ["O", 0.447, 0.3134, 0.7429], ["O", 0.9606, 0.1415, 0.7984], ["Sc", 0.0076, 0.2845, 0.9308], ["N", 0.2067, 0.8184, 0.9578], ["O", 0.8492, 0.1617, 0.9629], ["Nb", 0.8618, 0.8596, 0.9415], ["Sc", 0.1663, 0.6645, 0.6531], ["Nb", 0.4909, 0.2549, 0.7089], ["N", 0.9212, 0.5967, 0.7393], ["O", 0.1602, 0.3219, 0.9597], ["N", 0.7858, 0.2117, 0.9153], ["Sc", 0.1823, 0.1182, 0.9316], ["Sc", 0.8399, 0.9936, 0.7293], ["Nb", 0.3747, 0.9524, 0.931], ["N", 0.1317, 0.8602, 0.7316], ["N", 0.171, 0.484, 0.9173], ["N", 0.9856, 0.5611, 0.6855], ["O", 0.9822, 0.5004, 0.9567], ["O", 0.1821, 0.2232, 0.6848], ["N", 0.1782, 0.3312, 0.636], ["N", 0.3561, 0.0959, 0.9185], ["O", 0.8555, 0.2045, 0.6379], ["Sc", 0.9987, 0.1773, 0.6605], ["Sc", 0.3433, 0.9183, 0.7178], ["O", 0.4805, 0.632, 0.9092], ["O", 0.4614, 0.717, 0.7926], ["Sc", 0.7989, 0.0092, 0.8247], ["N", 0.4951, 0.9898, 0.6372], ["N", 0.8056, 0.7603, 0.8739], ["O", 0.3299, 0.7188, 0.8471], ["O", 0.1689, 0.8241, 0.6326], ["Sc", 0.2947, 0.627, 0.7622], ["Sc", 0.5249, 0.7416, 0.7176], ["O", 0.4693, 0.6783, 0.68], ["Nb", 0.686, 0.0224, 0.94], ["Sc", 0.4409, 0.77, 0.8884], ["Sc", 0.4846, 0.3128, 0.939], ["Nb", 0.3177, 0.3137, 0.654], ["O", 0.9085, 0.2782, 0.6971], ["O", 0.6407, 0.4447, 0.9098], ["O", 0.2491, 0.1791, 0.7899], ["O", 0.0417, 0.8672, 0.679], ["O", 0.7557, 0.1005, 0.7441], ["O", 0.4017, 0.7962, 0.7382], ["Sc", 0.625, 0.5716, 0.8809], ["Sc", 0.127, 0.037, 0.7045], ["O", 0.341, 0.6874, 0.6339], ["Sc", 0.8475, 0.365, 0.6579], ["O", 0.705, 0.8712, 0.9635], ["O", 0.4962, 0.4725, 0.7983], ["O", 0.3071, 0.6276, 0.9619], ["O", 0.2744, 0.7645, 0.9082], ["Nb", 0.0681, 0.0543, 0.7845], ["N", 0.9721, 0.9694, 0.8422], ["N", 0.9245, 0.3665, 0.7614], ["O", 0.1623, 0.691, 0.7845], ["O", 0.9161, 0.0073, 0.6907], ["O", 0.9826, 0.0181, 0.6349], ["O", 0.8561, 0.1042, 0.8641], ["O", 0.7079, 0.8046, 0.7426], ["O", 0.6006, 0.9041, 0.8548], ["Nb", 0.1643, 0.6366, 0.9397], ["O", 0.8059, 0.677, 0.634], ["O", 0.775, 0.6649, 0.689], ["O", 0.4798, 0.3931, 0.6839], ["N", 0.5428, 0.9688, 0.9065], ["O", 0.6587, 0.3374, 0.9605], ["O", 0.6971, 0.3771, 0.6353], ["Nb", 0.7005, 0.1142, 0.8805], ["O", 0.4991, 0.6081, 0.8533], ["Sc", 0.8591, 0.8476, 0.6579], ["Nb", 0.0098, 0.3461, 0.7935], ["Nb", 0.0475, 0.7483, 0.7635], ["O", 0.6696, 0.845, 0.6366], ["O", 0.7101, 0.7938, 0.8156], ["Nb", 0.927, 0.9815, 0.8835], ["Sc", 0.7914, 0.4131, 0.927], ["O", 0.4696, 0.4799, 0.961], ["O", 0.7679, 0.6106, 0.7865], ["O", 0.4459, 0.574, 0.7487], ["O", 0.0468, 0.1575, 0.9067], ["O", 0.6329, 0.2807, 0.7927], ["O", 0.3194, 0.1813, 0.9648], ["Nb", 0.8517, 0.4504, 0.8557], ["Nb", 0.5033, 0.7435, 0.8309], ["N", 0.7763, 0.9287, 0.9131], ["Sc", 0.6549, 0.508, 0.6576], ["Sc", 0.3228, 0.9882, 0.6537], ["N", 0.1968, 0.4307, 0.7849], ["N", 0.7088, 0.5073, 0.8434], ["O", 0.3137, 0.8282, 0.6794], ["N", 0.5269, 0.005, 0.9608]]}, "structure_after_r2scan": {"lattice_angstrom": [[9.567, 5.524, 0.0], [-9.567, 5.524, 0.0], [0.0, 0.0, 47.146]], "sites_fractional": [["Ga", 0.0004, 0.5, 0.5936], ["Ga", 0.1648, 0.8308, 0.5937], ["Ga", 0.9996, 0.0027, 0.5951], ["Ga", 0.1662, 0.3355, 0.5956], ["Ga", 0.3349, 0.6695, 0.5945], ["Ga", 0.332, 0.1659, 0.593], ["Ga", 0.4966, 0.4987, 0.5944], ["Ga", 0.6669, 0.8347, 0.5953], ["Ga", 0.5014, 0.0003, 0.597], ["Ga", 0.6696, 0.3378, 0.5957], ["Ga", 0.83, 0.666, 0.5949], ["Ga", 0.8349, 0.1706, 0.5974], ["N", 0.1673, 0.6663, 0.5804], ["N", 0.3338, 0.9997, 0.5815], ["N", 0.1658, 0.1673, 0.5811], ["N", 0.3322, 0.5011, 0.5814], ["N", 0.5022, 0.8356, 0.5813], ["N", 0.501, 0.3328, 0.5814], ["N", 0.663, 0.6667, 0.5815], ["N", 0.8321, 0.0031, 0.5823], ["N", 0.668, 0.1692, 0.583], ["N", 0.8344, 0.503, 0.5809], ["N", 0.9979, 0.8343, 0.5819], ["N", 0.9995, 0.3322, 0.5813], ["Ga", 0.1669, 0.6664, 0.5396], ["Ga", 0.3341, 0.9999, 0.5401], ["Ga", 0.1662, 0.1668, 0.54], ["Ga", 0.3329, 0.5001, 0.5401], ["Ga", 0.5005, 0.8339, 0.5403], ["Ga", 0.5008, 0.3335, 0.54], ["Ga", 0.666, 0.667, 0.5402], ["Ga", 0.8329, 0.0009, 0.5406], ["Ga", 0.6671, 0.1669, 0.5411], ["Ga", 0.8334, 0.5005, 0.54], ["Ga", 0.9995, 0.8335, 0.5403], ["Ga", 0.9998, 0.3325, 0.5402], ["N", 0.0, 0.5, 0.5265], ["N", 0.1667, 0.8333, 0.5265], ["N", 0.0, 0.0, 0.5265], ["N", 0.1667, 0.3333, 0.5265], ["N", 0.3333, 0.6667, 0.5265], ["N", 0.3333, 0.1667, 0.5265], ["N", 0.5, 0.5, 0.5265], ["N", 0.6667, 0.8333, 0.5265], ["N", 0.5, 0.0, 0.5265], ["N", 0.6667, 0.3333, 0.5265], ["N", 0.8333, 0.6667, 0.5265], ["N", 0.8333, 0.1667, 0.5265], ["Ga", 0.0, 0.5, 0.4849], ["Ga", 0.1667, 0.8333, 0.4849], ["Ga", 0.0, 0.0, 0.4849], ["Ga", 0.1667, 0.3333, 0.4849], ["Ga", 0.3333, 0.6667, 0.4849], ["Ga", 0.3333, 0.1667, 0.4849], ["Ga", 0.5, 0.5, 0.4849], ["Ga", 0.6667, 0.8333, 0.4849], ["Ga", 0.5, 0.0, 0.4849], ["Ga", 0.6667, 0.3333, 0.4849], ["Ga", 0.8333, 0.6667, 0.4849], ["Ga", 0.8333, 0.1667, 0.4849], ["N", 0.1667, 0.6667, 0.4714], ["N", 0.3333, 1.0, 0.4714], ["N", 0.1667, 0.1667, 0.4714], ["N", 0.3333, 0.5, 0.4714], ["N", 0.5, 0.8333, 0.4714], ["N", 0.5, 0.3333, 0.4714], ["N", 0.6667, 0.6667, 0.4714], ["N", 0.8333, 1.0, 0.4714], ["N", 0.6667, 0.1667, 0.4714], ["N", 0.8333, 0.5, 0.4714], ["N", 0.0, 0.8333, 0.4714], ["N", 1.0, 0.3333, 0.4714], ["Ga", 0.1667, 0.6667, 0.4299], ["Ga", 0.3333, 1.0, 0.4299], ["Ga", 0.1667, 0.1667, 0.4299], ["Ga", 0.3333, 0.5, 0.4299], ["Ga", 0.5, 0.8333, 0.4299], ["Ga", 0.5, 0.3333, 0.4299], ["Ga", 0.6667, 0.6667, 0.4299], ["Ga", 0.8333, 1.0, 0.4299], ["Ga", 0.6667, 0.1667, 0.4299], ["Ga", 0.8333, 0.5, 0.4299], ["Ga", 0.0, 0.8333, 0.4299], ["Ga", 1.0, 0.3333, 0.4299], ["N", 0.0, 0.5, 0.4163], ["N", 0.1667, 0.8333, 0.4163], ["N", 0.0, 0.0, 0.4163], ["N", 0.1667, 0.3333, 0.4163], ["N", 0.3333, 0.6667, 0.4163], ["N", 0.3333, 0.1667, 0.4163], ["N", 0.5, 0.5, 0.4163], ["N", 0.6667, 0.8333, 0.4163], ["N", 0.5, 0.0, 0.4163], ["N", 0.6667, 0.3333, 0.4163], ["N", 0.8333, 0.6667, 0.4163], ["N", 0.8333, 0.1667, 0.4163], ["Ga", 0.0, 0.5, 0.3748], ["Ga", 0.1667, 0.8333, 0.3748], ["Ga", 0.0, 0.0, 0.3748], ["Ga", 0.1667, 0.3333, 0.3748], ["Ga", 0.3333, 0.6667, 0.3748], ["Ga", 0.3333, 0.1667, 0.3748], ["Ga", 0.5, 0.5, 0.3748], ["Ga", 0.6667, 0.8333, 0.3748], ["Ga", 0.5, 0.0, 0.3748], ["Ga", 0.6667, 0.3333, 0.3748], ["Ga", 0.8333, 0.6667, 0.3748], ["Ga", 0.8333, 0.1667, 0.3748], ["N", 0.1667, 0.6667, 0.3612], ["N", 0.3333, 1.0, 0.3612], ["N", 0.1667, 0.1667, 0.3612], ["N", 0.3333, 0.5, 0.3612], ["N", 0.5, 0.8333, 0.3612], ["N", 0.5, 0.3333, 0.3612], ["N", 0.6667, 0.6667, 0.3612], ["N", 0.8333, 1.0, 0.3612], ["N", 0.6667, 0.1667, 0.3612], ["N", 0.8333, 0.5, 0.3612], ["N", 0.0, 0.8333, 0.3612], ["N", 1.0, 0.3333, 0.3612], ["H", 0.3333, 1.0, 0.3396], ["H", 0.1667, 0.1667, 0.3396], ["H", 0.3333, 0.5, 0.3396], ["H", 0.5, 0.8333, 0.3396], ["H", 0.6667, 0.6667, 0.3396], ["H", 0.6667, 0.1667, 0.3396], ["H", 0.8333, 0.5, 0.3396], ["H", 0.0, 0.8333, 0.3396], ["H", 1.0, 0.3333, 0.3396], ["Ga", 0.9961, 0.4979, 0.9988], ["Ga", 0.1728, 0.8327, 0.9968], ["Ga", 0.0026, 0.0011, 0.0031], ["Ga", 0.1671, 0.3294, 0.9987], ["Ga", 0.3317, 0.6619, 0.0009], ["Ga", 0.3322, 0.1665, 0.0025], ["Ga", 0.4978, 0.4964, 0.9996], ["Ga", 0.668, 0.834, 0.0023], ["Ga", 0.5021, 0.0006, 0.0002], ["Ga", 0.6653, 0.3304, 0.9995], ["Ga", 0.8321, 0.6664, 0.9989], ["Ga", 0.836, 0.1654, 0.0015], ["N", 0.1642, 0.6629, 0.0128], ["N", 0.3341, 0.998, 0.0136], ["N", 0.1657, 0.1674, 0.0152], ["N", 0.3318, 0.4961, 0.0136], ["N", 0.498, 0.83, 0.0136], ["N", 0.5024, 0.3338, 0.0142], ["N", 0.6654, 0.6644, 0.0132], ["N", 0.8352, 0.9997, 0.0155], ["N", 0.6694, 0.1672, 0.0139], ["N", 0.8326, 0.5003, 0.0124], ["N", 0.0037, 0.8308, 0.0125], ["N", 0.0022, 0.3357, 0.0127], ["Ga", 0.1659, 0.6664, 0.0545], ["Ga", 0.3329, 0.9989, 0.0548], ["Ga", 0.1667, 0.1676, 0.0559], ["Ga", 0.333, 0.499, 0.0549], ["Ga", 0.4994, 0.833, 0.0552], ["Ga", 0.5009, 0.3339, 0.0552], ["Ga", 0.6664, 0.6657, 0.0549], ["Ga", 0.8337, 0.0004, 0.0561], ["Ga", 0.6668, 0.167, 0.0551], ["Ga", 0.8333, 0.5001, 0.0545], ["Ga", 0.0011, 0.8323, 0.0545], ["Ga", 0.0011, 0.3344, 0.0546], ["N", 0.0, 0.5, 0.0687], ["N", 0.1667, 0.8333, 0.0687], ["N", 0.0, 0.0, 0.0687], ["N", 0.1667, 0.3333, 0.0687], ["N", 0.3333, 0.6667, 0.0687], ["N", 0.3333, 0.1667, 0.0687], ["N", 0.5, 0.5, 0.0687], ["N", 0.6667, 0.8333, 0.0687], ["N", 0.5, 0.0, 0.0687], ["N", 0.6667, 0.3333, 0.0687], ["N", 0.8333, 0.6667, 0.0687], ["N", 0.8333, 0.1667, 0.0687], ["Ga", 0.0, 0.5, 0.1102], ["Ga", 0.1667, 0.8333, 0.1102], ["Ga", 0.0, 0.0, 0.1102], ["Ga", 0.1667, 0.3333, 0.1102], ["Ga", 0.3333, 0.6667, 0.1102], ["Ga", 0.3333, 0.1667, 0.1102], ["Ga", 0.5, 0.5, 0.1102], ["Ga", 0.6667, 0.8333, 0.1102], ["Ga", 0.5, 0.0, 0.1102], ["Ga", 0.6667, 0.3333, 0.1102], ["Ga", 0.8333, 0.6667, 0.1102], ["Ga", 0.8333, 0.1667, 0.1102], ["N", 0.1667, 0.6667, 0.1238], ["N", 0.3333, 1.0, 0.1238], ["N", 0.1667, 0.1667, 0.1238], ["N", 0.3333, 0.5, 0.1238], ["N", 0.5, 0.8333, 0.1238], ["N", 0.5, 0.3333, 0.1238], ["N", 0.6667, 0.6667, 0.1238], ["N", 0.8333, 1.0, 0.1238], ["N", 0.6667, 0.1667, 0.1238], ["N", 0.8333, 0.5, 0.1238], ["N", 0.0, 0.8333, 0.1238], ["N", 1.0, 0.3333, 0.1238], ["Ga", 0.1667, 0.6667, 0.1653], ["Ga", 0.3333, 1.0, 0.1653], ["Ga", 0.1667, 0.1667, 0.1653], ["Ga", 0.3333, 0.5, 0.1653], ["Ga", 0.5, 0.8333, 0.1653], ["Ga", 0.5, 0.3333, 0.1653], ["Ga", 0.6667, 0.6667, 0.1653], ["Ga", 0.8333, 1.0, 0.1653], ["Ga", 0.6667, 0.1667, 0.1653], ["Ga", 0.8333, 0.5, 0.1653], ["Ga", 0.0, 0.8333, 0.1653], ["Ga", 1.0, 0.3333, 0.1653], ["N", 0.0, 0.5, 0.1788], ["N", 0.1667, 0.8333, 0.1788], ["N", 0.0, 0.0, 0.1788], ["N", 0.1667, 0.3333, 0.1788], ["N", 0.3333, 0.6667, 0.1788], ["N", 0.3333, 0.1667, 0.1788], ["N", 0.5, 0.5, 0.1788], ["N", 0.6667, 0.8333, 0.1788], ["N", 0.5, 0.0, 0.1788], ["N", 0.6667, 0.3333, 0.1788], ["N", 0.8333, 0.6667, 0.1788], ["N", 0.8333, 0.1667, 0.1788], ["Ga", 0.0, 0.5, 0.2204], ["Ga", 0.1667, 0.8333, 0.2204], ["Ga", 0.0, 0.0, 0.2204], ["Ga", 0.1667, 0.3333, 0.2204], ["Ga", 0.3333, 0.6667, 0.2204], ["Ga", 0.3333, 0.1667, 0.2204], ["Ga", 0.5, 0.5, 0.2204], ["Ga", 0.6667, 0.8333, 0.2204], ["Ga", 0.5, 0.0, 0.2204], ["Ga", 0.6667, 0.3333, 0.2204], ["Ga", 0.8333, 0.6667, 0.2204], ["Ga", 0.8333, 0.1667, 0.2204], ["N", 0.1667, 0.6667, 0.2339], ["N", 0.3333, 1.0, 0.2339], ["N", 0.1667, 0.1667, 0.2339], ["N", 0.3333, 0.5, 0.2339], ["N", 0.5, 0.8333, 0.2339], ["N", 0.5, 0.3333, 0.2339], ["N", 0.6667, 0.6667, 0.2339], ["N", 0.8333, 1.0, 0.2339], ["N", 0.6667, 0.1667, 0.2339], ["N", 0.8333, 0.5, 0.2339], ["N", 0.0, 0.8333, 0.2339], ["N", 1.0, 0.3333, 0.2339], ["H", 0.3333, 1.0, 0.2556], ["H", 0.1667, 0.1667, 0.2556], ["H", 0.3333, 0.5, 0.2556], ["H", 0.5, 0.8333, 0.2556], ["H", 0.6667, 0.6667, 0.2556], ["H", 0.6667, 0.1667, 0.2556], ["H", 0.8333, 0.5, 0.2556], ["H", 0.0, 0.8333, 0.2556], ["H", 1.0, 0.3333, 0.2556], ["O", 0.0134, 0.91, 0.9143], ["O", 0.923, 0.5024, 0.893], ["O", 0.3225, 0.158, 0.6335], ["Sc", 0.3454, 0.3665, 0.7691], ["Nb", 0.5985, 0.0975, 0.7746], ["Sc", 0.1467, 0.6442, 0.8276], ["N", 0.6645, 0.2825, 0.6902], ["N", 0.3266, 0.0779, 0.6951], ["Nb", 0.6782, 0.1295, 0.7085], ["O", 0.1618, 0.5077, 0.7295], ["N", 0.7053, 0.2542, 0.8597], ["O", 0.7088, 0.0706, 0.8026], ["Nb", 0.9482, 0.674, 0.703], ["Nb", 0.6513, 0.4424, 0.8044], ["N", 0.9984, 0.8481, 0.7904], ["N", 0.5264, 0.1049, 0.7332], ["O", 0.0073, 0.4999, 0.6324], ["Sc", 0.6216, 0.6704, 0.7743], ["O", 0.0221, 0.0481, 0.743], ["N", 0.9847, 0.4369, 0.8287], ["O", 0.3313, 0.3275, 0.9163], ["O", 0.0047, 0.0047, 0.9634], ["O", 0.8219, 0.6858, 0.9594], ["N", 0.6218, 0.9474, 0.6928], ["Nb", 0.8845, 0.7668, 0.838], ["O", 0.4358, 0.9634, 0.7846], ["O", 0.0118, 0.6947, 0.8427], ["Nb", 0.3375, 0.4847, 0.9321], ["Nb", 0.5168, 0.8402, 0.6569], ["Nb", 0.9768, 0.4296, 0.7259], ["O", 0.4805, 0.462, 0.6332], ["O", 0.4469, 0.3143, 0.7419], ["O", 0.9713, 0.1274, 0.7998], ["Sc", 0.0087, 0.2784, 0.9305], ["N", 0.2045, 0.8136, 0.9573], ["O", 0.848, 0.1603, 0.9624], ["Nb", 0.8618, 0.8565, 0.9421], ["Sc", 0.1673, 0.6591, 0.6535], ["Nb", 0.4843, 0.2439, 0.7092], ["N", 0.9188, 0.5754, 0.7397], ["O", 0.1611, 0.3162, 0.9594], ["N", 0.7899, 0.2085, 0.9146], ["Sc", 0.1828, 0.1158, 0.9322], ["Sc", 0.8238, 0.9807, 0.7266], ["Nb", 0.3728, 0.9489, 0.9314], ["N", 0.1241, 0.8459, 0.7333], ["N", 0.1713, 0.4806, 0.917], ["N", 0.9879, 0.5473, 0.686], ["O", 0.9827, 0.4988, 0.9567], ["O", 0.1737, 0.2071, 0.6839], ["N", 0.1758, 0.3217, 0.6354], ["N", 0.3545, 0.0904, 0.9178], ["O", 0.8567, 0.1995, 0.6372], ["Sc", 0.9949, 0.1616, 0.6594], ["Sc", 0.3394, 0.9102, 0.719], ["O", 0.477, 0.629, 0.9088], ["O", 0.4662, 0.7086, 0.7931], ["Sc", 0.7984, 0.9952, 0.8256], ["N", 0.4919, 0.9811, 0.6367], ["N", 0.808, 0.7549, 0.8751], ["O", 0.3328, 0.698, 0.8477], ["O", 0.1691, 0.8191, 0.6325], ["Sc", 0.2953, 0.6218, 0.7638], ["Sc", 0.5145, 0.7201, 0.7171], ["O", 0.4672, 0.6698, 0.6788], ["Nb", 0.6854, 0.0172, 0.9398], ["Sc", 0.438, 0.7666, 0.888], ["Sc", 0.4859, 0.3099, 0.9389], ["Nb", 0.3128, 0.3032, 0.6543], ["O", 0.8977, 0.2616, 0.6993], ["O", 0.6412, 0.4332, 0.9093], ["O", 0.2491, 0.16, 0.7847], ["O", 0.0382, 0.8494, 0.6798], ["O", 0.74, 0.0824, 0.7452], ["O", 0.39, 0.7761, 0.7361], ["Sc", 0.6315, 0.5612, 0.8801], ["Sc", 0.1155, 0.0209, 0.7048], ["O", 0.3384, 0.6822, 0.6335], ["Sc", 0.8467, 0.3577, 0.6576], ["O", 0.7034, 0.8675, 0.9637], ["O", 0.4979, 0.4649, 0.7985], ["O", 0.3073, 0.6256, 0.9612], ["O", 0.2729, 0.7645, 0.9074], ["Nb", 0.0648, 0.0392, 0.7818], ["N", 0.9791, 0.9623, 0.8441], ["N", 0.9225, 0.3476, 0.7632], ["O", 0.1612, 0.6842, 0.7853], ["O", 0.9115, 0.9918, 0.689], ["O", 0.98, 0.0041, 0.6343], ["O", 0.8534, 0.0922, 0.8641], ["O", 0.7017, 0.7926, 0.741], ["O", 0.6003, 0.8831, 0.854], ["Nb", 0.1632, 0.6327, 0.9382], ["O", 0.7993, 0.666, 0.6333], ["O", 0.7742, 0.647, 0.6886], ["O", 0.4746, 0.3823, 0.6834], ["N", 0.5439, 0.9662, 0.9059], ["O", 0.659, 0.3338, 0.9605], ["O", 0.6983, 0.3715, 0.6346], ["Nb", 0.7021, 0.1106, 0.8805], ["O", 0.499, 0.5764, 0.8525], ["Sc", 0.8627, 0.8331, 0.6584], ["Nb", 0.0074, 0.3279, 0.7958], ["Nb", 0.0385, 0.7317, 0.7648], ["O", 0.6652, 0.8387, 0.6358], ["O", 0.7141, 0.7814, 0.8154], ["Nb", 0.9303, 0.975, 0.884], ["Sc", 0.7934, 0.407, 0.927], ["O", 0.473, 0.4783, 0.9608], ["O", 0.7625, 0.5924, 0.782], ["O", 0.4426, 0.5637, 0.7491], ["O", 0.0508, 0.1536, 0.9062], ["O", 0.6226, 0.2711, 0.7913], ["O", 0.3221, 0.1775, 0.9648], ["Nb", 0.8539, 0.442, 0.8563], ["Nb", 0.5056, 0.7179, 0.8316], ["N", 0.7789, 0.927, 0.9138], ["Sc", 0.6489, 0.4961, 0.6574], ["Sc", 0.3213, 0.9815, 0.6542], ["N", 0.1937, 0.4208, 0.7864], ["N", 0.7254, 0.5122, 0.842], ["O", 0.3142, 0.8239, 0.6798], ["N", 0.5279, 0.0022, 0.9606]]}, "definitions": "The barrier for holes is the channel's valence edge less the insulator's, and that for electrons is the insulator's conduction edge less the channel's. By our own rule, the glass's valence edge passes over one filled level for every 20 anions, which in oxides usually puts it 0.2 to 0.7 eV under the highest, and with nitrogen can put it further. Its conduction edge passes over up to as many empty levels that are spread over fewer than ten atoms.", "notes_on_the_results": {"known_limit": "Against 12 measured cases on GaN and SiC, ten of this method's conduction edges were within about 0.8 eV, as often high as low. MgO's was about 3 eV too low, and that of an oxide of Al and Ti 1.5 eV too high. So a change in the barrier for electrons between insulators was no better than predicting none. "}, "run_times": ["r²SCAN and HSE06 on the channel's crystal (4 atoms): 11 s on 16 vCPUs (Intel Xeon).", "melt, quench and vibrations of the glass with PET-MAD, 6 runs (104 atoms): 2,026 to 2,110 s each on 4 vCPUs (AMD EPYC).", "r²SCAN relaxation of the glass in the DFT code, 6 runs (104 atoms): 178 to 397 s each on 16 vCPUs (AMD EPYC, Intel Xeon).", "levels of the glass in the DFT code, once with HSE06 and twice with dielectric-dependent PBE0, 6 runs (104 atoms): 234 to 403 s each on 16 vCPUs (AMD EPYC, Intel Xeon).", "melt and quench of the insulator on the channel with PET-MAD, 10 runs (291 atoms): 826 to 1,740 s each on 16 vCPUs (AMD EPYC, Intel Xeon).", "r²SCAN relaxation of the stack in the DFT code, 10 runs (381 atoms): 379 to 736 s each on 16 vCPUs (AMD EPYC, Intel Xeon)."]}